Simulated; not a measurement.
{"formula": "SrCu2SiS4", "space_group": "I-42m", "property": "electronic permittivity and Born charges", "method": {"name": "HSE06 perturbation theory, with the ions held, on the structure from r²SCAN", "program": "dft", "known_error": "In our tests of HSE06 on 19 crystals without moments, the electronic permittivity was typically 2% from the measured one, and at worst 35% too low."}, "notes": ["The indices and the reflectance, at normal incidence, hold well below the gap and above the vibrations, and the polarisability is by Clausius and Mossotti's relation. A single permittivity is a mean over directions, and the single index and the reflectance follow from the mean electronic permittivity. The principal indices are listed lowest first, and the birefringence is their spread.", "Tensors have x along a and y in the plane of a and b, and a Born tensor is that of the atom at its site's listed position, with a row for each direction of the field.", "The structure's stability wasn't tested in HSE06.", "The remaining notes are on the crystal's structure and ground state.", "r²SCAN puts Cu's and Ag's filled d levels too high, so such a compound's gap is typically 0.6 to 1.1 eV too narrow, and can close."], "structure": {"cell": {"a": 6.21, "c": 8.189}, "sites": [["Sr", "2a", 0, 0, 0], ["Cu", "4d", 0, 0.5, 0.25], ["Si", "2b", 0, 0, 0.5], ["S", "8i", 0.1953, 0.1953, 0.3467]], "relaxed_in": "r²SCAN", "starting_structure": "a calculated one from the Alexandria database"}, "values": {"electronic_permittivity": 5.64, "refractive_index": 2.37, "principal_refractive_indices": [2.264, 2.427, 2.427], "birefringence": 0.164, "reflectance_below_the_gap": 0.166, "electronic_polarisability_Å3_per_formula_unit": 22.9, "electronic_permittivity_tensor": [[5.89, 0, 0], [0, 5.89, 0], [0, 0, 5.12]], "born_charges_e": [{"site": "Sr", "mean": 2.64, "tensor": [[2.59, 0, 0], [0, 2.59, 0], [0, 0, 2.76]]}, {"site": "Cu", "mean": 0.9, "tensor": [[1.13, 0.02, 0], [-0.02, 1.13, 0], [0, 0, 0.45]]}, {"site": "Si", "mean": 2.91, "tensor": [[2.66, 0, 0], [0, 2.66, 0], [0, 0, 3.41]]}, {"site": "S", "mean": -1.84, "tensor": [[-1.88, -0.43, 0.23], [-0.43, -1.88, 0.23], [0.27, 0.27, -1.77]]}]}, "ground_state": {"method": "r²SCAN", "program": "dft", "energy_above_hull_meV_per_atom": 31, "magnetic_order": "none"}, "run_times": {"this_property": ["HSE06 single point (8 atoms, 3×3×3 k-mesh): 6 s on 16 vCPUs (AMD EPYC).", "HSE06 DFPT permittivity and Born charges with their ground state (8 atoms, 3×3×3 k-mesh, further k-points of its own for the field's response): 26 s on 16 vCPUs (AMD EPYC).", "Together these used 8.5 vCPU-minutes."]}}